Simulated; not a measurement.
{"formula": "RhPt5Cu2", "space_group": "Pbam", "property": "optical response and colour of a metal", "method": {"name": "r²SCAN", "program": "dft", "known_error": "In our tests on 21 metals, its reflectance near 633 nm missed the measured one by 4 percentage points in the median, but by 19 to 28 in copper, TiN and AuAl₂, and in an earlier test by 38 in VN."}, "notes": ["The spectrum is that of independent particles, without local fields or spin–orbit coupling. The free electrons' damping isn't calculated, but taken as 0.1 eV. The transitions between bands are smeared by 0.1 eV, and their lifetimes, which would smooth peaks and dips, are left out.", "A reflectance is a flat surface's at normal incidence, and the colour is that of its mirror reflection in daylight. They and ε are means over polarisations. The film is free-standing and has that mean ε, and the sunlight is AM1.5G. The sphere is far smaller than the wavelength, and a value for a range is a mean over photon energy.", "r²SCAN puts the filled d bands of Cu too high, so any transitions from them begin too low, in a true metal by some tenths of an eV.", "The lowest plasmon is taken as the first energy at which ε₁ rises through zero with an ε₂ under 2, or under 5 if that zero is sharp. The strongest peak of energy loss can lie far higher. Over 8 eV ε₁ often grazes zero, so the plasmon can be many eV wide, and another zero could have counted. Its energy hasn't been tested against measurement."], "values": {"unscreened_plasma_energy_of_free_electrons_eV": 5.64, "least_unscreened_plasma_energy_over_polarisations_eV": 5.46, "polarisation_of_plasmon_and_onset": "none, as they are those of the mean ε", "lowest_plasmon_eV": 23.06, "interband_onset_eV": null, "reflectance_percent": {"450 nm": 69, "550 nm": 74, "633 nm": 75, "650 nm": 76}, "permittivity_at_633_nm": {"ε1": -20, "ε2": 22}, "interband_ε2": {"0.5 eV": 144, "0.75 eV": 101, "1 eV": 74, "1.25 eV": 42, "1.5 eV": 30, "2 eV": 22, "3 eV": 11, "5 eV": 4.5}, "plasmonic_quality_−ε1/ε2_at_633_nm": 0.9, "colour_CIELAB": {"L*": 89, "a*": -2, "b*": 4, "C*": 4}, "sunlight_absorbed_by_an_opaque_piece_percent": 22, "daylight_through_a_10_nm_film_percent": 18, "width_of_hyperbolic_range_eV": 0.0, "absorption_of_a_small_sphere_in_water_um2_per_um3": {"400 to 700 nm": 12, "700 to 1350 nm": 2.1}, "mean_interband_ε2_from_800_to_2500_nm": 72}, "structure": {"cell": {"a": 5.441, "b": 10.884, "c": 3.846}, "sites": [["Rh", "2a", 0, 0, 0], ["Pt", "2c", 0, 0.5, 0], ["Pt", "4g", 0.0008, 0.2477, 0], ["Pt", "4h", 0.2475, 0.8777, 0.5], ["Cu", "4h", 0.2493, 0.6254, 0.5]], "relaxed_in": "r²SCAN", "starting_structure": "a calculated one from the Alexandria database"}, "ground_state": {"method": "r²SCAN", "program": "dft", "energy_above_hull_meV_per_atom": 17, "magnetic_order": "none"}, "notes_on_the_results": {"notes": ["The free electrons' plasma energy is 5.64 eV (5.8 along a, 5.5 along b and 5.7 along c). The mean ε₁ first rises through zero at 6.07 eV, but with an ε₂ of 3.7 that is too damped to count as a plasmon. With such a loss a zero counts only if its width is under a fifth of its energy, and this one's width is 3.25 eV. The lowest zero that is sharp, or has little loss, is the plasmon at 23.06 eV.", "Up to 8 eV, the mean ε₂ of the transitions between bands has a local peak of 4.4 at 6.5 eV. It is already over 1 at 0.3 eV, the lowest energy that is looked at, so no onset is given. A clear window, in which it stays under 1 just above the plasmon, is looked for only where the plasmon lies under 5 eV.", "The absorption of a small sphere of it in water has no strong, clear peak between 0.5 and 5 eV, but rises to 117 μm² per μm³ by 5 eV. The sphere's plasmon needs ε₁ near −3.5 and a small ε₂.", "From 6.39 eV to 6.59 eV, ε₁ is negative for one polarisation and positive for another, and that is the widest of several such stretches. But to count as hyperbolic it has to be larger in size than ε₂ in both, and no such range is 0.05 eV wide. Within that stretch it comes nearest at 6.56 eV, where ε is −0.06 + 4.3i along a, −0.10 + 4.3i along b and 0.10 + 4.6i along c."]}, "run_times": {"this_property": ["r²SCAN single point with independent-particle optics (16 atoms, 252 k-points, 126-point k-mesh for the optics, 279 bands, k·p interpolation between the k-points): 7.7 min on 4 vCPUs (Intel Xeon)."]}}